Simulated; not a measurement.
{"formula": "Pb2AcAgS4", "space_group": "Cmcm", "property": "electric field gradients and quadrupole couplings", "method": {"name": "r²SCAN+rVV10", "program": "dft", "known_error": "In our tests on 74 crystals, 83 quadrupole couplings of various elements lay typically 10% from the measured ones, and within 25% four times in five, though small ones can be far off."}, "notes": ["The gradients are for atoms at rest. Vzz is the tensor's principal value of largest size. A coupling is the size of eQVzz/h, for the isotope's tabulated quadrupole moment Q (Stone, IAEA, INDC(NDS)-0833, 2021). A site's number counts its element's sites in the structure's order.", "Spin–orbit coupling is left out, which can move the gradients at and beside Pb. In our tests it moved some heavy elements' by next to nothing, and Bi's in Bi₂Se₃ by over half.", "We haven't compared a gradient at Pb and Ac with measurement, so the known error doesn't cover it.", "The remaining notes are on the crystal's structure and ground state.", "r²SCAN+rVV10 puts Cu's and Ag's filled d levels too high, so such a compound's gap is typically 0.6 to 1.1 eV too narrow, and can close.", "With spin–orbit coupling a gap in r²SCAN+rVV10 is usually too narrow, so it needn't be nearer the real one than the gap without."], "caution": "Some of these results are doubtful; see the notes after them.", "structure": {"cell": {"a": 4.149, "b": 13.78, "c": 14.319}, "sites": [["Ag", "4c", 0, 0.1475, 0.25], ["Pb", "8f", 0, 0.37, 0.5546], ["Ac", "4c", 0, 0.8833, 0.25], ["S", "4a", 0, 0, 0], ["S", "4c", 0, 0.5391, 0.25], ["S", "8f", 0, 0.2844, 0.126]], "relaxed_in": "r²SCAN+rVV10", "starting_structure": "a calculated one from the Alexandria database"}, "values": {"sites": {"Ag": {"Vzz_1e21_V_per_m2": -3.61, "asymmetry": 0.98}, "Pb": {"Vzz_1e21_V_per_m2": -2.03, "asymmetry": 0.27}, "Ac": {"Vzz_1e21_V_per_m2": -26.9, "asymmetry": 0.37}, "S1": {"Vzz_1e21_V_per_m2": -6.53, "asymmetry": 0.33, "Vzz_axis": "at 90° to its shortest bond (to Pb)", "isotope": "33S", "quadrupole_coupling_size_MHz": 11.0, "highest_NQR_line_MHz": 5.58}, "S2": {"Vzz_1e21_V_per_m2": -2.55, "asymmetry": 0.93, "Vzz_axis": "along c", "isotope": "33S", "quadrupole_coupling_size_MHz": 4.27, "highest_NQR_line_MHz": 2.42}, "S3": {"Vzz_1e21_V_per_m2": 4.12, "asymmetry": 0.34, "Vzz_axis": "towards a neighbouring Ag", "isotope": "33S", "quadrupole_coupling_size_MHz": 6.92, "highest_NQR_line_MHz": 3.53}}}, "ground_state": {"method": "r²SCAN+rVV10", "program": "dft", "energy_above_hull_meV_per_atom": 55, "magnetic_order": "none"}, "notes_on_the_results": {"notes": ["By Löwdin's projections, S1's p orbital along the axis of Vzz holds 1.75 electrons, and the two across it 1.49 each on average; S2's p orbital along the axis of Vzz holds 1.60 electrons, and the two across it 1.58 each on average; S3's p orbital along the axis of Vzz holds 1.54 electrons, and the two across it 1.59 each on average. These counts move charge from anions to cations, so they compare only between sites with like neighbours, and to about 0.03 electron. In our tests such counts followed large changes of a gradient, but not always those of about 10%.", "Where the asymmetry is near 1, Vzz's sign and axis say little."]}, "run_times": {"this_property": ["r²SCAN+rVV10 single point with electric field gradients (16 atoms, 96 k-points): 20 s on 16 vCPUs (Intel Xeon).", "r²SCAN+rVV10 single point (16 atoms, 96 k-points): 44 s on 16 vCPUs (Intel Xeon).", "Together these used 17 vCPU-minutes."]}}